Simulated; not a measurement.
{"formula": "PdC10N2H8Br2Cl2", "space_group": "P-1", "property": "band gap", "method": {"name": "HSE06, without phonons or spin–orbit coupling, but for the values that name the coupling", "program": "dft", "known_error": "In our tests on crystals of molecules or rare-gas atoms, HSE06's gap was 2 to 4.6 eV narrower than our G₀W₀'s and 3.8 narrower than one measured band gap, though 0.3 above one edge of absorption."}, "notes": ["If this gap lies between the filled and the empty d levels of Pd, excitations within that shell can absorb light far below it.", "HSE06's band edges were sought on its k-mesh, at points where the ground state's bands lie at or near their edges, and where its own levels pointed to a narrower gap. So a place that symmetry doesn't fix is usually taken from those bands, and is only rough.", "Coordinates of k are in the reciprocal axes of the conventional cell."], "structure": {"cell": {"a": 5.351, "b": 7, "c": 9.444, "alpha": 74.94, "beta": 86.04, "gamma": 84.49}, "sites": [["N", "2i", 0.264, 0.9043, 0.8654], ["H", "2i", 0.0772, 0.6556, 0.872], ["H", "2i", 0.2085, 0.9549, 0.3303], ["H", "2i", 0.3665, 0.5435, 0.6892], ["H", "2i", 0.4784, 0.1414, 0.8481], ["Pd", "1a", 0, 0, 0], ["C", "2i", 0.2356, 0.7388, 0.8232], ["C", "2i", 0.3636, 0.0455, 0.2889], ["C", "2i", 0.3993, 0.6759, 0.7216], ["C", "2i", 0.4004, 0.2115, 0.3365], ["C", "2i", 0.4622, 0.0087, 0.8119], ["Br", "2i", 0.1852, 0.2803, 0.4852], ["Cl", "2i", 0.0497, 0.6956, 0.1693]], "relaxed_in": "r²SCAN+rVV10", "starting_structure": "a measured one from the Crystallography Open Database"}, "values": {"band_gap_eV": 4.13, "gap_type": "indirect", "valence_top_at": "zone-boundary point k = (0.5, 0, 0.5)", "conduction_bottom_at": "near k = (0, 0.25, 0.5)", "least_direct_gap_eV": 4.18, "least_direct_gap_at": "near k = (0, 0.25, 0.5)", "band_gap_with_spin_orbit_eV": 4.08}, "ground_state": {"method": "r²SCAN+rVV10", "program": "dft", "energy_above_hull_meV_per_atom": 292, "band_gap_eV": 2.79, "magnetic_order": "none"}, "notes_on_the_results": {"notes": ["The gap with spin–orbit coupling is HSE06's, less the 0.05 eV that the coupling takes from the gap in r²SCAN on this structure."]}, "run_times": {"this_property": ["HSE06 single point with band energies (25 atoms, 32 k-points, bands at 7 k-points): 25 s on 16 vCPUs (AMD EPYC).", "r²SCAN single point (25 atoms, 32 k-points): 17 s on 4 vCPUs (AMD EPYC).", "r²SCAN single point (25 atoms, 140 k-points): 12 s on 16 vCPUs (AMD EPYC).", "r²SCAN single point with band energies, 2 runs (25 atoms, 32 k-points): 12 s (bands at 62 k-points) and 16 s (bands at 132 k-points) on 16 vCPUs (AMD EPYC).", "r²SCAN+SOC single point with band energies (25 atoms, 32 k-points, with a search for the band edges over many further k-points): 19 s on 16 vCPUs (AMD EPYC).", "Together these used 24 vCPU-minutes.", "Of these, the runs added for a study of the band edges with spin–orbit coupling (methods run: r²SCAN, r²SCAN+SOC) used 17 vCPU-minutes.", "A calculation may also rest on runs that weren't added for it."]}}